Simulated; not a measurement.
{"formula": "AlPO4", "space_group": "P3_121", "property": "point defect", "of": {"defect": "interstitial H"}, "method": {"name": "HSE06 supercell at one k-point, with the atoms held where r²SCAN left them after a search in PBEsol, and corrected for its size", "program": "VASP 6.6.1, with our DFT code for the band gap and the permittivities, and pydefect 0.10.1 for the correction", "known_error": "Hydrogen's levels were 0.09 eV from measured ones on average in eight semiconductors, though in wide gaps it came out deep where a shallow state is also seen."}, "notes": ["Charges from +1 to −1 were calculated, in a supercell of 72 atoms whose images lie 9.9 Å apart. There, at one mean-value k-point, away from Γ, VASP relaxed twelve defect structures with PBEsol, and then, with r²SCAN, the best at each charge that the defect held. A relaxation stops, often at its first step in the second functional, once it is predicted to gain under 4 meV more in the first or 8 meV in the second, and that gain is counted. One that runs out of steps may have up to 50 meV left. The size correction (after Kumagai and Oba) uses a static permittivity of 4.5.", "Only its likeliest places were calculated, so a lower one may have been missed. Only the nearest neighbours are listed, so longer bonds may be left out.", "The remaining notes are on the crystal's structure and ground state.", "The gap in r²SCAN is typically 20 to 30% too narrow, by our tests."], "caution": "Some of these results are doubtful; see the notes after them.", "structure": {"cell": {"a": 4.952, "c": 10.972}, "sites": [["Al", "3a", 0.4658, 0, "1/3"], ["P", "3b", 0.4659, 0, "5/6"], ["O", "6c", 0.1229, 0.7069, 0.2694], ["O", "6c", 0.1557, 0.7413, 0.7833]], "relaxed_in": "r²SCAN", "starting_structure": "a measured one from the Crystallography Open Database"}, "values": {"host_band_gap_eV": 7.71, "stable_charges": [1, -1], "transition_levels": [{"charges": "+1/-1", "above_valence_band_eV": 4.97, "below_conduction_band_eV": 2.74}]}, "ground_state": {"method": "r²SCAN", "program": "our DFT code", "energy_above_hull_meV_per_atom": 0, "magnetic_order": "none"}, "notes_on_the_results": {"notes": ["VASP then ran HSE06 on three of the defect's structures and on the perfect cell, with the atoms held. Those are the states that were stable in r²SCAN or might become so, and the hybrid hasn't tested any other charge. The valence-band top is the perfect cell's highest level, moved by r²SCAN's step from its k-point to the true top, and the gap of 7.7 eV is HSE06's by our DFT code.", "As the Fermi level rises through the gap, the defect's charge goes from +1 to −1. (+1/−1) lies 4.97 eV above the valence-band top and 2.74 eV below the conduction-band bottom. It takes more than one electron at once (negative U), and there the charge 0 lies 0.52 eV higher.", "Counting from the valence-band top, the study from r²SCAN's energies, in the same gap, has (+1/−1) at 4.88 eV.", "At a charge of +1, it has 1 O at 1.05 Å. At a charge of −1, it has 1 Al at 1.60 Å, and one O atom has moved 0.8 Å away from it.", "HSE06 often makes so wide a gap too narrow, by a few tenths of an eV or, in the widest, by over 2 eV, so levels may lie further from one edge or both than is given, and one just inside the true gap may be missed."]}, "run_times": {"this_property": ["Our DFT code, r²SCAN single point (18 atoms, 75 k-points): 11 s on 4 vCPUs (AMD EPYC).", "Our DFT code, HSE06 single point with band energies (18 atoms, 36 k-points, bands at 1 k-point): 36 s on 16 vCPUs (AMD EPYC).", "Our DFT code, r²SCAN single point with band energies (18 atoms, 108 k-points, bands at 4 k-points): 8 s on 4 vCPUs (AMD EPYC).", "Our DFT code, r²SCAN DFPT Γ-point phonons, permittivity and Born charges with their ground state (18 atoms, 75 k-points, further k-points of its own for the field's response): 34 s on 16 vCPUs (AMD EPYC).", "pydefect, finite-size charge corrections, 14 runs: 2 to 3 s each on 4 vCPUs (AMD EPYC), summing to 29 s.", "Its runs, timed or not, include those on the perfect crystal, and the semilocal search for the defect's structures."]}}